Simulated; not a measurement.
{"material": "amorphous Ta₇₁Hf₂₂Zr₇ oxide", "family": "optical oxide films and glasses", "design": {"base": "Ta", "second": "Zr", "second_percent": 7, "third": "Hf", "third_percent": 22, "fourth": null, "fourth_percent": 0}, "nominal_atomic_percent": {"Hf": 6.56, "O": 70.19, "Ta": 21.16, "Zr": 2.09}, "method": "The learned potential PET-MAD-S 1.6 cooled 6 melts of about 101 atoms (starting temperature 3900 to 4400 K) at 86 to 97 K/ps, with its pressure corrected to DFT's, to 45% of their starting temperature, and then to 300 K in a few ps. r²SCAN+rVV10 then relaxed each glass's atoms and volume at 0 K. Springs kept the hot anions from pairing. So fast a quench leaves more disorder than a real glass has, and the composition may really crystallise or unmix. VASP then calculated the cells in r²SCAN+rVV10 at one k-point, without spin. A cell counts as relaxed if no force is over 0.15 eV/Å. A learned potential proposes how the ions follow a strain or a field, and directions in which it slides are pinned. That can leave one cell's modulus a fifth too high. The moduli are Voigt's averages, an upper bound. Neighbours are counted within 1.32 times the cation's usual distance to its three nearest anions, and their means are over the cations. The mean bond length averages each kind of bond's median. The formation energy is from the elements' crystals and molecules, whose runs had their own cutoff and k-meshes, with no correction. The electrons' responses are plain r²SCAN's. The spectrum is of independent electrons on a finer mesh, with the empty bands raised by HSE06's shift. Tauc's line is fitted where α is 30,000 to 200,000 per cm, and no gap is given where it ends well below the cells' lowest transitions. The index is at 633 nm, from ε∞ in a finite field, with that spectrum's dispersion.", "check_against_measurements": {"summary": "Against measurements on dense films and bulk glasses of oxides and oxynitrides, this method's mean error, and its root-mean-square error in a change, were: density 1% low and 5% (45 cases); Young's modulus 18% low and 21% (29 cases); index 1% high and 3% (34 cases); dielectric constant κ 3% low and 37% (76 cases); Tauc gap 13% low and 23% (31 cases, and 1 with no value). Over amorphous materials of all sorts, they were 1% high and 2% for 50 bond lengths, and 1% high and 13% for 53 coordination numbers. No formation energy or thermal conductivity was compared.", "properties": {"density": {"bar": "met", "least_change_taken_as_resolved": "12%"}, "Young's modulus": {"bar": "missed, with an error in a change of 21% (23% among films), against a bar of 11% and 64% for predicting no change", "least_change_taken_as_resolved": "26%"}, "refractive index": {"bar": "missed, with an error in a change of 4.1% among films, against a bar of 3.5% and 19% for predicting no change", "least_change_taken_as_resolved": "7%"}, "dielectric constant κ": {"bar": "missed, with an error in a change of 37% (45% among films), against a bar of 15% and 90% for predicting no change", "least_change_taken_as_resolved": "57%"}, "Tauc gap": {"bar": "missed, with an error in a change of 23%, against a bar of 9% and 39% for predicting no change", "least_change_taken_as_resolved": "26%"}, "mean bond length": {"bar": "missed, with an error in a change of 2.7% among films, against a bar of 2% and 22% for predicting no change", "least_change_taken_as_resolved": "4%"}, "mean coordination number": {"bar": "missed, with an error in a change of 13% (15% among films), against a bar of 10% and 69% for predicting no change", "least_change_taken_as_resolved": "17%"}}}, "density_g_per_cm3": {"mean": 7.808, "standard_error": 0.091, "cells": 6}, "youngs_modulus_gpa": {"mean": 97.631, "standard_error": 5.909, "cells": 5}, "refractive_index": {"mean": 2.109, "standard_error": 0.013, "cells": 4}, "static_dielectric_constant": {"mean": 19.402, "standard_error": 0.535, "cells": 4}, "tauc_gap_ev": {"mean": 4.765, "standard_error": 0.047, "cells": 4}, "mean_coordination": {"mean": 5.861, "standard_error": 0.028, "cells": 6}, "mean_bond_length_angstrom": {"mean": 2.01, "standard_error": 0.003, "cells": 6}, "formation_energy_ev_per_atom": {"mean": -3.191, "standard_error": 0.009, "cells": 6}, "reuss_lower_bound_on_youngs_modulus_gpa": 89.967, "neighbours": {"Hf": {"O": {"number": 6.1, "median_distance_angstrom": 2.092}}, "O": {"Hf": {"number": 0.575, "median_distance_angstrom": 2.092}, "Ta": {"number": 1.736, "median_distance_angstrom": 1.972}, "Zr": {"number": 0.177, "median_distance_angstrom": 2.122}}, "Ta": {"O": {"number": 5.75, "median_distance_angstrom": 1.972}}, "Zr": {"O": {"number": 6.25, "median_distance_angstrom": 2.122}}}, "spectrum": {"note": "Near and below the gap it includes the defect states that so fast a quench leaves.", "photon_energy_ev": [3.8, 4.3, 4.8, 5.3, 5.8, 6.3, 6.8, 7.3, 7.8], "epsilon_2": [0.0, 0.0, 0.051, 0.742, 2.518, 4.406, 5.337, 5.456, 5.141]}, "notes_on_the_results": {"remarks": ["Cell 1 gave no elastic constants. They came out unstable, which this method's noise can cause.", "HSE06's highest filled and lowest empty levels at Γ, which may be a defect's, lie 4.84, 4.55, 4.90, 4.51 eV apart in the cells. It puts the six levels on each side of the gap 1.07 eV further apart, on average, than r²SCAN does.", "Tauc's line is fitted to the cells' mean r²SCAN spectrum of independent electrons, raised by that much, where α is 30,000 to 200,000 cm⁻¹. α first reaches 10,000 cm⁻¹ at 4.95 eV and 100,000 cm⁻¹ at 5.40 eV.", "The cells' own indices are 2.090, 2.091, 2.110, 2.146, and those cells' mean density is 7.853 g/cm³."]}, "run_times": ["melt and quench on the learned potential PET-MAD-S 1.6 (with VASP's single points, to correct its pressure), 6 runs (97 to 104 atoms): 6,636 to 8,292 s each on 4 vCPUs (AMD EPYC).", "r²SCAN+rVV10 relaxation in VASP, 6 runs (97 to 104 atoms): 793 to 2,073 s each on 16 vCPUs (AMD EPYC, Intel Xeon).", "r²SCAN response to a field in VASP, 4 runs (97 to 104 atoms): 2,027 to 3,632 s each on 16 vCPUs (AMD EPYC).", "r²SCAN+rVV10 force constants in VASP, 4 runs (97 to 104 atoms): 601 to 743 s each on 16 vCPUs (AMD EPYC, Intel Xeon).", "r²SCAN+rVV10 elastic constants in VASP, with no result: 1,324 s on 16 vCPUs (Intel Xeon).", "HSE06 levels in VASP, 4 runs (97 to 104 atoms): 302 to 600 s each on 16 vCPUs (AMD EPYC, Intel Xeon).", "r²SCAN optical spectrum in VASP, 4 runs (97 to 104 atoms): 622 to 1,558 s each on 16 vCPUs (AMD EPYC, Intel Xeon).", "r²SCAN+rVV10 elastic constants in VASP, 5 runs (97 to 104 atoms): 1,275 to 1,949 s each on 16 vCPUs (AMD EPYC, Intel Xeon)."]}